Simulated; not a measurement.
{"formula": "C6H4Cl2", "space_group": "P2_1/c", "property": "refractive index and optical absorption", "method": {"name": "r²SCAN+rVV10 by independent particles, moved to HSE06's gap, without excitons, local fields, phonons or spin–orbit coupling", "program": "dft", "known_error": "In our tests on three crystals of molecules or rare-gas atoms the refractive index was 6 to 9% too high, partly because their relaxed cells are denser than the measured ones."}, "notes": ["Local fields, which are strong in a molecule or a molecular ion, would lower the index most along its bonds, and can halve the birefringence.", "The onsets rest on HSE06's gap, which is too narrow in such crystals, and leave out excitons, which lower a real edge and so take back much of that error, or reverse it. In our two tests, that gap lay 0.3 and 0.4 eV above the measured edge of absorption.", "Coordinates of k are in the reciprocal axes of the conventional cell.", "The remaining notes are on the crystal's structure and ground state.", "In a crystal of molecules, the gap in r²SCAN+rVV10 was typically 35 to 45% narrower than by G₀W₀ in our tests."], "structure": {"cell": {"a": 3.82, "b": 5.618, "c": 13.85, "beta": 100.03}, "sites": [["C", "4e", 0.0101, 0.0669, 0.0975], ["C", "4e", 0.1496, 0.7152, 0.4776], ["C", "4e", 0.158, 0.6466, 0.5742], ["H", "4e", 0.0174, 0.1177, 0.1732], ["H", "4e", 0.2669, 0.6183, 0.9602], ["Cl", "4e", 0.3603, 0.6682, 0.1683]], "relaxed_in": "r²SCAN+rVV10", "starting_structure": "a measured one from the Crystallography Open Database"}, "values": {"refractive_index_at_long_wavelengths": 1.81, "electronic_permittivity": 3.26, "refractive_index_at_589_nm": 1.85, "refractive_index_at_589_nm_by_polarisation": {"at 9° from a": 1.64, "along b": 1.89, "nearly perpendicular to the ab plane": 2.0}, "birefringence_at_long_wavelengths": 0.319, "birefringence_at_589_nm": 0.354, "abbe_number": 25, "onset_of_direct_absorption_at_1_per_μm_eV": 5.04, "onset_above_band_gap_eV": 0.13, "onset_of_direct_absorption_at_10_per_μm_eV": 5.07, "direct_absorption_at_589_nm_per_μm": 0, "efficiency_of_an_ideal_solar_cell_0.5_μm_thick_by_direct_absorption_percent": 0.0}, "ground_state": {"method": "r²SCAN+rVV10", "program": "dft", "energy_above_hull_meV_per_atom": 184, "magnetic_order": "none"}, "notes_on_the_results": {"notes": ["Every transition is moved up by 0.83 eV, which makes the least direct gap 5.04 eV, as in HSE06. The band gap in HSE06 is 4.90 eV, and without phonons nothing is absorbed between the two.", "The transition across r²SCAN+rVV10's least direct gap, at a point near k = (0.5, 0.42, 0), is weak: its Kane energy 2|p|²/m is 0.50 eV, as a mean over polarisations. The first transition at that point whose mean Kane energy is 1 eV or more lies 0.44 eV higher. But absorption is strong just above that gap, so the transition across the least direct gap doesn't describe the edge.", "Some polarisation reaches 1 per μm at 5.04 eV, and at 5.14 eV all of them do, a spread of 0.10 eV. The first polarisation lies along b and the last at 23° from a, 90° apart.", "Up to 12 eV, the mean ε₂, smoothed by 0.1 eV, has peaks of 7.3 at 5.5 eV, 1.9 at 8.8 eV, 4.8 at 10.6 eV and 3.9 at 11.6 eV.", "The remaining notes are on the crystal's structure and ground state.", "Its volume ends 9% smaller than in the measured structure from which it began. The calculation leaves out thermal and zero-point expansion."]}, "run_times": {"this_property": ["HSE06 single point with band energies (24 atoms, 20 k-points, bands at 9 k-points): 14 s on 16 vCPUs (AMD EPYC).", "r²SCAN+rVV10 single point with independent-particle optics (24 atoms, 60 k-points, 15-point k-mesh for the optics, 108 bands, k·p interpolation between the k-points): 15 s on 16 vCPUs (AMD EPYC).", "r²SCAN+rVV10 single point with independent-particle optics (24 atoms, 60 k-points, 1 k-point for the optics, 40 empty bands): 11 s on 16 vCPUs (AMD EPYC).", "Together these used 11 vCPU-minutes."]}}